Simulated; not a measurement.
{"formula": "IrSbSe", "space_group": "P2_13", "property": "effective masses", "method": {"name": "r²SCAN without spin–orbit coupling or phonons, as the bare bands' conductivity masses, averaged over each edge's carriers at 300 K", "program": "The DFT code and BoltzTraP2 26.3.1", "known_error": "In our tests against HSE06 with spin–orbit coupling, r²SCAN's mean masses were 8% off for the electrons of 12 semiconductors and 13% off for the holes of nine, which were mostly too light."}, "notes": ["The distance to the next band is the least at one k-point, among the states within 0.1 eV of the edge.", "Spin–orbit coupling on its heavy atoms can change the masses markedly.", "Coordinates of k are in the reciprocal axes of the conventional cell.", "The remaining notes are on the crystal's structure and ground state.", "The gap in r²SCAN is typically 20 to 30% too narrow, by our tests."], "caution": "Some of these results are doubtful; see the notes after them.", "structure": {"cell": {"a": 6.229}, "sites": [["Ir", "4a", 0.254, 0.254, 0.254], ["Sb", "4a", 0.626, 0.626, 0.626], ["Se", "4a", 0.8703, 0.8703, 0.8703]], "relaxed_in": "r²SCAN", "starting_structure": "a calculated one from the Materials Project"}, "values": {"electron_mass_mₑ": 1.1, "electron_density_of_states_mass_mₑ": 5.5, "effective_density_of_conduction_states_at_300_K_per_cm3": 3.2e+20, "conduction_bottom_at": "near k = (0.45, 0.45, 0.45)", "distance_to_the_next_conduction_band_eV": 0.0, "hole_mass_mₑ": 0.46, "hole_density_of_states_mass_mₑ": 2.5, "effective_density_of_valence_states_at_300_K_per_cm3": 9.6e+19, "valence_top_at": "near k = (0.38, 0.35, 0)", "distance_to_the_next_valence_band_eV": 0.13}, "ground_state": {"method": "r²SCAN", "program": "dft", "energy_above_hull_meV_per_atom": 0, "magnetic_order": "none"}, "notes_on_the_results": {"notes": ["HSE06 puts the conduction bottom near k = (0.15, 0.15, 0), so the electrons' masses may differ from these."]}, "run_times": {"this_property": ["r²SCAN single point with band energies, 2 runs (12 atoms, 54 k-points): 6 s (bands at 1 k-point) and 8 s (bands at 22 k-points) on 4 vCPUs (AMD EPYC).", "r²SCAN single point with band energies, 5 runs (12 atoms, 54 k-points): from 16 s (bands at 139 k-points) to 34 s (bands at 320 k-points) on 16 vCPUs (AMD EPYC), summing to 2.1 min.", "BoltzTraP2, band interpolation and Boltzmann transport (12 atoms, 8 bands, 624 irreducible k-points): 21 s on 4 vCPUs (AMD EPYC).", "Together these used 36 vCPU-minutes."]}}